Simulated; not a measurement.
{"formula": "Li3NbO4", "space_group": "Pmn2_1", "property": "Seebeck coefficient against doping and temperature", "of": {"carriers": "holes"}, "method": {"name": "Boltzmann equation at a constant relaxation time, on r²SCAN's bands with spin–orbit coupling", "program": "The DFT code and BoltzTraP2 26.3.1", "known_error": "In our only tests with gaps over 1 eV in r²SCAN, on three oxides and TiCoSb, whose gaps reach 2.2 eV, it fell short of all 14 measured coefficients, typically by a third."}, "notes": ["BoltzTraP2 interpolated the bands from 80 k-points that symmetry leaves distinct, and misses further points near the edges by about 2 meV.", "Each mass is that of one parabolic band with as many holes and the same conductivity or Seebeck coefficient.", "The values without an axis are for grains of all orientations side by side.", "While one sign of carrier conducts, the coefficient depends on how the relaxation time changes with energy, and not on its length. The second set of values has scattering in proportion to the density of states, which in doped crystals missed measurements by more, nearly always falling short, and sometimes had the wrong sign.", "Doping only moves the Fermi level in the static crystal's bands, which is crude at 10²¹ per cm³. Phonon drag and polarons are left out, and whether the crystal can be so doped or so heated isn't calculated.", "The remaining notes are on the crystal's structure and ground state.", "In a wide-gap oxide of Ti, V, Nb, Ta, Mo or W, the gap in r²SCAN is typically 0 to 15% below the measured edge of absorption, by our tests."], "caution": "Some of these results are doubtful; see the notes after them.", "values": {"net_doping_per_cm3": [1e+18, 1e+19, 1e+20, 1e+21], "seebeck_coefficient_microvolt_per_K": {"300 K": [793, 595, 398, 212], "600 K": [888, 690, 492, 297], "900 K": [932, 734, 535, 338]}, "seebeck_coefficient_with_scattering_by_density_of_states_microvolt_per_K": {"300 K": [699, 501, 305, 128], "600 K": [825, 627, 429, 238], "900 K": [894, 696, 498, 303]}, "seebeck_coefficient_by_axis_microvolt_per_K": {"a": {"300 K": [779, 581, 383, 193], "600 K": [855, 656, 458, 261], "900 K": [893, 695, 497, 299]}, "b": {"300 K": [789, 591, 396, 223], "600 K": [895, 697, 499, 303], "900 K": [926, 728, 530, 332]}, "c": {"300 K": [808, 610, 414, 228], "600 K": [911, 713, 515, 319], "900 K": [954, 756, 557, 360]}}, "conductivity_over_relaxation_time_1e18_per_ohm_m_s": {"300 K": [0.0042, 0.042, 0.41, 3.8], "600 K": [0.0027, 0.027, 0.27, 2.6], "900 K": [0.0022, 0.022, 0.22, 2.1]}, "conductivity_over_relaxation_time_by_axis_1e18_per_ohm_m_s": {"a": {"300 K": [0.0055, 0.055, 0.54, 4.8], "600 K": [0.0029, 0.029, 0.29, 2.7], "900 K": [0.002, 0.02, 0.2, 1.9]}, "b": {"300 K": [0.0018, 0.018, 0.17, 1.5], "600 K": [0.0012, 0.012, 0.12, 1.2], "900 K": [0.00097, 0.0097, 0.097, 0.95]}, "c": {"300 K": [0.0054, 0.054, 0.53, 5.0], "600 K": [0.0041, 0.041, 0.41, 4.0], "900 K": [0.0036, 0.036, 0.36, 3.6]}}, "fermi_level_below_the_valence_band_top_eV": {"300 K": [-0.17, -0.11, -0.05, 0.01], "600 K": [-0.42, -0.3, -0.18, -0.06], "900 K": [-0.68, -0.5, -0.32, -0.14]}, "conductivity_mass_in_electron_masses": {"300 K": [6.7, 6.7, 6.8, 7.5], "600 K": [10, 10, 10, 11], "900 K": [13, 13, 13, 13]}, "seebeck_mass_in_electron_masses": {"300 K": [10, 10, 10, 11], "600 K": [11, 11, 11, 11], "900 K": [9.9, 9.9, 9.9, 9.9]}, "highest_power_factor_over_relaxation_time_1e10_W_per_m_K2_s": {"300 K": 17, "600 K": 23, "900 K": 24}, "doping_at_that_power_factor_per_cm3": {"300 K": 1e+21, "600 K": 1e+21, "900 K": 1e+21}, "seebeck_coefficient_at_that_power_factor_microvolt_per_K": {"300 K": 212, "600 K": 297, "900 K": 338}, "gap_of_these_bands_eV": 5.77}, "structure": {"cell": {"a": 6.506, "b": 5.604, "c": 4.895}, "sites": [["Li", "2a", 0, 0.1857, 0], ["Li", "4b", 0.2459, 0.3394, 0.4987], ["Nb", "2a", 0, 0.8365, 0.5058], ["O", "2a", 0, 0.1538, 0.3986], ["O", "2a", 0, 0.8344, 0.8854], ["O", "4b", 0.2355, 0.6757, 0.3977]], "relaxed_in": "r²SCAN", "starting_structure": "a calculated one from the Open Quantum Materials Database"}, "ground_state": {"method": "r²SCAN", "program": "dft", "energy_above_hull_meV_per_atom": 21, "magnetic_order": "none"}, "notes_on_the_results": {"notes": ["The holes are so heavy that they may hop rather than move in bands, which the calculation assumes.", "The bands have a gap of 5.77 eV, against a gap of 5.79 eV without spin–orbit coupling.", "Within 0.3 eV of their top, the valence bands have maxima at a point near k = (0.5, 0.32, 0.47) (2 valleys, in one spin–orbit branch), at the zone-boundary point k = (0.5, 0.5, 0.5) (one valley, in one spin–orbit branch), at a point near k = (0.5, 0.35, 0.5) (2 valleys, 0.02 eV lower), at the zone-boundary point k = (0, 0, 0.5) (one valley, shared by 3 bands of one spin, 0.05 eV lower) and further off at other points. Here k is in the reciprocal axes of the conventional cell. Valleys with a barrier of under 15 meV between them count as one. Where the coupling parts the spins, a valley that is named for a point may lie beside it.", "The highest power factor is sought among the dopings of 10¹⁷ to 10²¹ per cm³ that give the coefficient the carriers' own sign, and leave the Fermi level within 0.5 eV of the gap. At 300, 600 and 900 K it is still rising at one of those limits.", "The remaining notes are on the crystal's structure and ground state.", "The crystal lies 21 meV per atom above another structure of this formula, a measured one (COD 2009724) in space group I-43m."]}, "run_times": {"this_property": ["r²SCAN+SOC single point with band energies, 2 runs (16 atoms, 48 k-points): 13 s (bands at 54 k-points) and 28 s (bands at 66 k-points) on 16 vCPUs (AMD EPYC).", "BoltzTraP2, band interpolation and Boltzmann transport (16 atoms, 36 bands, 80 irreducible k-points): 10 s on 4 vCPUs (Intel Xeon).", "BoltzTraP2, band interpolation and search for valleys (16 atoms, 36 bands, 80 irreducible k-points): 3 s on 4 vCPUs (Intel Xeon).", "Together these used 12 vCPU-minutes."]}}